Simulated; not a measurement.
{"formula": "NaPO3", "space_group": "P-1", "property": "relaxed structure and formation energy", "method": {"name": "r²SCAN", "program": "dft", "known_error": "On oxides and halides in our tests, it missed measured formation enthalpies by 0.07 eV per atom and volumes by 1% on average. Its competing phases and elements may have used any of our builds. Put on one zero, their energies agreed within 0.13 meV per atom in nine of ten, but about one magnetic run in fifty ended in another state."}, "notes": ["A learned potential took the relaxation's first steps, and DFT finished it. No distortion of lower symmetry was looked for, except any that an order of spins or orbitals brings, so the crystal may be unstable against one.", "The hull is built from a list of measured and predicted phases of these elements, in the same method. Most of those were relaxed by a learned potential and then loosely by DFT, which in a few left the potential's cell as it was.", "A label such as Na1 counts that element's sites, in the structure's order.", "The formation energy is relative to bcc Na, black P (measured enthalpies usually start from red P or else from white P, which lies higher) and O₂ molecules.", "The gap in r²SCAN is typically 20 to 30% too narrow, by our tests."], "structure": {"cell": {"a": 7.017, "b": 7.066, "c": 7.832, "alpha": 93.61, "beta": 103.12, "gamma": 90.01}, "sites": [["Na", "2i", 0.0551, 0.2516, 0.2799], ["Na", "2i", 0.256, 0.4769, 0.0148], ["Na", "2i", 0.4215, 0.7434, 0.7017], ["P", "2i", 0.0405, 0.7369, 0.3187], ["P", "2i", 0.2806, 0.9461, 0.1162], ["P", "2i", 0.3792, 0.2644, 0.6784], ["O", "2i", 0.0431, 0.5623, 0.2016], ["O", "2i", 0.1271, 0.7334, 0.5099], ["O", "2i", 0.132, 0.9133, 0.2424], ["O", "2i", 0.1772, 0.1839, 0.7105], ["O", "2i", 0.2424, 0.8062, 0.962], ["O", "2i", 0.2755, 0.1541, 0.0956], ["O", "2i", 0.3658, 0.2694, 0.4873], ["O", "2i", 0.4415, 0.4381, 0.7968], ["O", "2i", 0.4893, 0.9124, 0.247]], "relaxed_in": "r²SCAN", "before_relaxation": {"source": "a calculated one from the Materials Project", "space_group": "P-1", "cell": {"a": 6.987, "b": 7.036, "c": 7.791, "alpha": 93.45, "beta": 103.12, "gamma": 90.04}, "sites": [["Na", "2i", 0.0545, 0.2491, 0.2786], ["Na", "2i", 0.2568, 0.4778, 0.0144], ["Na", "2i", 0.4226, 0.744, 0.7034], ["P", "2i", 0.0422, 0.7354, 0.3192], ["P", "2i", 0.2809, 0.9465, 0.1145], ["P", "2i", 0.3788, 0.2637, 0.6781], ["O", "2i", 0.0448, 0.5606, 0.2022], ["O", "2i", 0.129, 0.7325, 0.511], ["O", "2i", 0.1338, 0.9118, 0.242], ["O", "2i", 0.1757, 0.1854, 0.71], ["O", "2i", 0.2423, 0.8067, 0.9599], ["O", "2i", 0.2744, 0.1548, 0.0934], ["O", "2i", 0.3665, 0.2665, 0.4865], ["O", "2i", 0.4421, 0.4381, 0.7957], ["O", "2i", 0.4907, 0.9131, 0.2442]]}}, "values": {"formation_energy_eV_per_atom": -2.407, "energy_above_hull_meV_per_atom": 0, "cohesive_energy_eV_per_atom": 5.0, "band_gap_eV": 6.03, "gap_is_direct": false, "least_direct_gap_eV": 6.15, "density_g_per_cm3": 2.69, "volume_Å3_per_atom": 12.58, "magnetic_order": "none", "dimensions_of_bonding": 3, "is_polar": false, "nearest_neighbours_Å": {"P–O": 1.48, "Na–O": 2.26}, "neighbours": {"Na1 and Na2": "6 O at 2.30 to 2.49 Å [NaO₆ octahedron, angles 60 to 105°; more O from 3.01 Å]", "Na3": "6 O at 2.26 to 2.64 Å [NaO₆ octahedron, uneven bonds, angles 60 to 105°]", "P1, P2 and P3": "4 O at 1.48 to 1.62 Å", "O1, O5, O6 and O8": "1 P at 1.49 Å and 3 Na at 2.31 to 2.64 Å", "O2 and O7": "1 P at 1.48 Å and 2 Na at 2.26 to 2.40 Å", "O3 and O9": "2 P at 1.61 to 1.62 Å (138° apart) and 1 Na at 2.46 to 2.50 Å", "O4": "2 P at 1.60 Å (134° apart)"}, "shortest_distances_of_other_pairs_Å": {"Na–Na": 3.25}, "lowest_mixture_of_other_formulas": [{"formula": "Na5P3O10", "space_group": "C2/c", "share_of_atoms": 0.72, "formation_energy_eV_per_atom": -2.42, "structure_is_from": "the Materials Project"}, {"formula": "P2O5", "space_group": "Pnma", "share_of_atoms": 0.28, "formation_energy_eV_per_atom": -2.118, "structure_is_from": "the Materials Project"}], "energy_above_that_mixture_meV_per_atom": -71}, "measured": ["Measured on NaPO3 (amorphous): density 2.48 g/cm³ (metaphosphate glass).", "Measured on NaPO3 (amorphous): density 2.48 g/cm³.", "Measured on NaPO3 (phase not stated): density 2470 kg/m³.", "Measured on NaPO3 (phase not stated): formation enthalpy -1208 kJ/mol (298 K).", "Measured on (NaPO3)3 (Pnma): formation enthalpy -873 kcal/mol (298 K).", "Measured on NaPO3 (phase not stated): formation enthalpy -288.6 kcal/mol, or -2.503 eV/atom (298 K).", "Measured on NaPO3 (P21/c): volume 13.12 Å³/atom (diffraction).", "Measured on NaPO3 (P21/c): volume 13.00 Å³/atom (diffraction)."], "notes_on_the_results": {"notes": ["Through their 6 O, Na1 and Na3 each share edges with 4 Na and 1 P, and corners with 5 P. Through its 6 O, Na2 shares edges with 6 Na, and corners with 6 P. Through their 4 O, P1 and P3 each share corners with 6 Na and 2 P (P–O–P 134 to 138°). Through its 4 O, P2 shares edges with 2 Na, and corners with 4 Na and 2 P (P–O–P 138°).", "Another structure of this formula, one from the Materials Project in space group I4_1/a, lies 4 meV per atom above the crystal, which counts as a tie, and has nearly the same volume.", "The relaxed crystal is itself among the listed phases, one from the Materials Project, and the Materials Project or the COD lists a sample in its space group.", "No moments survive from a start with parallel spins.", "The band gap is indirect, from the zone-boundary point k = (0.5, 0.5, −0.5) to Γ. The least direct gap lies at Γ. Here k is in the reciprocal axes of the conventional cell."]}, "run_times": {"relaxation_and_ground_state": ["The learned potential PET-MAD, first guess at the structure, which DFT may not use (30 atoms): 17 s on 4 vCPUs (AMD EPYC).", "r²SCAN single point, 2 runs (30 atoms): 14 s (24 k-points, spin-polarised) and 17 s (120 k-points) on 16 vCPUs (AMD EPYC).", "r²SCAN relaxation (30 atoms, 24 k-points, 5 steps): 9 s on 16 vCPUs (AMD EPYC).", "r²SCAN single point with band energies, 2 runs (30 atoms, 24 k-points): 8 s (bands at 29 k-points) and 19 s (bands at 105 k-points) on 16 vCPUs (AMD EPYC).", "Together these used 19 vCPU-minutes."]}}